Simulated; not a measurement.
{"film": "amorphous Ga–Zn oxide (Ga:Zn = 5:1)", "defect": "one H in an oxygen vacancy", "method": "Plane-wave PAW DFT in VASP 6.6.1, with the potentials In_d, Ga_d_GW, Zn, O and H, at 450 eV, in a periodic amorphous cell of about 72 metal atoms, made self-consistent at the one k-point (¼, ¼, ¼). Each run begins with a rough one in PBEsol, which in a charged cell gives a BRMIX warning, as it starts from neutral atoms. Every run is a single point at a structure that r²SCAN relaxed in our DFT code, in a cell that a learned potential had quenched. A defect's structure is a minimum from a search about one site. It needn't be the lowest there, nor its charge the stable one. The cell has one defect for about 100 O, and a uniform background cancels any charge. Its O are matched to the perfect film's by the least movement, which also names any vacant site, and a distance from the defect is from the nearest of that site and its H. r²SCAN and LAK are meta-GGAs, and HSE06 is a screened hybrid. A shift is a core electron's binding energy, as XPS sees it, less its element's mean in the perfect cell. An initial-state shift has no hole, and is that of the depth of r²SCAN's 1s level, for the metals too. A shift with the hole comes from the cost in total energy of taking an electron from one atom's O 1s, In 3d, Ga 2p or Zn 2p shell and out of the cell, while the valence electrons relax, without spin, and the atoms and the other core electrons are held. That cost less the 1s level's depth is set against its mean over eight O, or two atoms of that metal, drawn at random from the perfect cell, and the difference is added to the initial-state shift. A defect's cell is aligned with the perfect one on the levels of the half of the atoms that lie furthest from the defect. The atoms described are any hydroxyl's O, the nearest metal to any H on metal and, where electrons are trapped, the nearby metal or pair of metals whose spheres gain most s electrons in r²SCAN. Beside an H, those must also match the metals that hold the electrons in our DFT code. If that leaves no O or no metal, the most changed one is added, which is that within 4 Å whose 1s level the defect moves most, up or down. In, Ga and Zn count as bonded to O within 2.65, 2.35 and 2.5 Å, and to H within 2.45, 2.2 and 2.25, and H to O within 1.3.", "film's_making": "The film is modelled by 8 cubic, periodic and stoichiometric cells of 174 atoms, with no surface and no hydrogen of their own. A learned potential cooled each from a melt, at 10 K/ps from 1,900 to 700 K, at no pressure. r²SCAN relaxed the cells to zero pressure, though a cube keeps a shear stress of about 1 GPa, and aged them: it put a vacancy (neutral, and +2) or a proton at each O, or a hydride beside each metal atom, relaxed, undid that and relaxed again, and kept any form that was over 0.04 eV lower with no O–O or metal–metal bond. A wider search can still find lower ones. A sputtered or ALD film isn't made so, and its structure may differ.", "known_errors": "An initial-state shift can have the wrong sign beside a defect: in our first 450 or so defects, r²SCAN's hole added 0.4 to 1.0 eV at a hydroxyl, and took 0.3 to 1.0 eV from a metal with trapped electrons, 0.2 ± 0.1 from a hydride's metal and 0.1 ± 0.2 from an O beside a vacancy. Beside a charged defect that was alone, with no free carriers, the shifts would be roughly 0.2 eV higher for each positive charge and lower for each negative one, which can be 100% of them, and that isn't added. The few drawn atoms leave the zero of the shifts with a hole unsure by about 0.04 eV, or 8% of a shift of 0.5 eV. In five defects' cells, a cutoff of 600 eV or four k-points moved r²SCAN's shifts by at most 0.01 eV, or 2% of their mean size. Between gases, such shifts were within about 5% of those of PySCF with all electrons, though each metal had only two or three gases. No larger cell was tried, and no second code has repeated a film.", "lab_check": "Against hydroxyls' measured O 1s shifts in eight crystalline hydroxides and oxyhydroxides, r²SCAN's were 14% (0.16 eV) off on average, mostly too small, which passes our bar of 25%. LAK's and HSE06's were 12% off. In amorphous InGaZnO₄, ZnGa₂O₄ and ZnAl₂O₄, seven separations of O 1s from a metal's line, less the same in that metal's own oxide, were 92% (0.23 eV) off in r²SCAN, which misses that bar, though the sources themselves scatter by 0.1 to 0.3 eV. The shifts of metal–metal bonds in GaSe and InSe had the right sign and were 33% too small, but are too few for a test. No shift at a vacancy or a hydride was checked.", "series": "XPS shifts: single H atoms in oxygen vacancies in amorphous Ga–Zn oxide (Ga:Zn = 5:1)", "cell": {"name": "cell 5, site 72", "atoms_with_no_defect": "Ga60 Zn12 O102", "side_Å": 12.83, "film's_density_g/cm³": 5.2}, "charge": "+1", "hydrogen_is": "H on metal", "metals_about_the_vacant_site_in_the_perfect_film": "Ga3", "atoms_within_4_Å_of_the_defect_or_described_below,_by_their_numbers_in_this_cell,_xyz_in_Å": "the vacant site: -0.09 0.30 -0.53; H 173: 0.00 0.00 0.00; Ga 39: 1.54 -0.13 0.00; Ga 25: -0.40 0.13 -2.61; O 76: -0.22 -1.51 -1.94; O 130: -0.88 2.02 -2.33; O 152: 1.98 1.76 0.18; Ga 53: -2.05 2.34 -0.93; O 135: 2.42 -0.91 1.40; O 158: -3.01 0.90 -0.61; O 149: 2.63 -0.63 -1.40; Ga 32: 0.79 2.89 0.95; O 116: -0.87 3.23 0.18; O 142: -2.15 -1.26 1.93; O 109: 1.13 0.64 -3.57; Ga 48: 1.38 -1.46 2.82; O 75: 0.21 2.35 2.56; O 83: 0.16 -0.23 3.55; Zn 64: -3.46 0.04 1.11; O 165: -1.93 0.05 -3.66; Ga 30: 2.78 0.49 -2.81; Ga 7: -1.67 -0.13 3.31; O 126: 0.48 -2.93 2.22; Ga 15: -1.36 -2.89 1.96; O 143: -2.50 1.31 2.48", "about_this_form": ["The film doesn't go back once this defect is undone, so its changes include a lasting rearrangement."], "atoms": [{"line": "O 1s of atom 130", "is": "the most changed O within 4 Å", "neighbours_(and_how_many_O_each_metal_has)": "Ga at 1.86 Å (4 O), Ga at 1.96 Å (4 O), Zn at 2.06 Å (5 O), Ga at 2.13 Å (6 O)", "from_the_defect_Å": 2.61, "in_the_perfect_film": "Ga at 1.84 Å (4 O), Ga at 1.88 Å (5 O), Zn at 1.92 Å (4 O)", "moved_from_there_Å": 0.4, "initial-state_shift_in_r²SCAN_eV": 0.59, "of_which_the_change_from_the_perfect_film_eV": 0.97, "shift_with_the_hole_eV": {"r²SCAN": 0.45, "LAK": 0.44, "HSE06": 0.46}}, {"line": "Ga 2p of atom 39", "is": "the nearest metal to an H on metal", "neighbours": "O at 1.82, 1.84 and 1.95 Å; H at 1.55 Å; nearest metal Ga at 3.12 Å", "from_the_defect_Å": 1.55, "in_the_perfect_film": "O at 1.81, 1.84, 1.84 and 1.87 Å; nearest metal Ga at 2.99 Å", "moved_from_there_Å": 0.28, "initial-state_shift_in_r²SCAN_eV": -0.14, "of_which_the_change_from_the_perfect_film_eV": -0.19, "shift_with_the_hole_eV": {"r²SCAN": -0.19, "LAK": -0.26, "HSE06": -0.22}}], "other_atoms_within_4_Å": {"columns": "the atom (and its neighbours), its distance from the defect in Å, its initial-state shift in r²SCAN, and the change in that from the perfect film, in eV", "rows": ["Ga 25 (4 O) 2.11 0.23 0.41", "O 76 (Ga2) 2.30 -0.68 0.29", "O 152 (Ga3) 2.63 0.34 0.10", "Ga 53 (4 O) 2.85 0.26 0.57", "O 135 (Ga2Zn) 2.94 -0.19 -0.48", "O 158 (Ga2Zn) 2.99 -0.19 0.31", "O 149 (Ga2Zn) 3.00 -0.21 -0.15", "Ga 32 (4 O) 3.10 -0.06 0.09", "O 116 (Ga3) 3.11 0.50 0.53", "O 142 (Ga2Zn) 3.16 -0.28 -0.09", "O 109 (Ga3) 3.29 0.24 -0.08", "Ga 48 (4 O) 3.46 -0.33 -0.32", "O 75 (Ga3) 3.48 -0.47 -0.39", "O 83 (Ga3) 3.56 0.19 -0.21", "Zn 64 (5 O) 3.63 0.13 -0.05", "O 165 (Ga3) 3.63 -0.12 -0.13", "Ga 30 (4 O) 3.66 -0.12 -0.15", "Ga 7 (4 O) 3.71 -0.09 -0.11", "O 126 (Ga3) 3.71 -0.08 -0.46", "Ga 15 (4 O) 3.74 -0.36 -0.19", "O 143 (Ga2Zn) 3.76 -0.36 -0.07"]}, "initial-state_shifts_in_r²SCAN_of_the_cell's_101_O": {"mean_change_from_the_perfect_film_of_the_14_within_4_Å_eV": 0.01, "greatest_eV": {"here": 0.8, "at_the_same_sites_in_the_perfect_film": 0.77}, "number_over_+0.8_eV": {"here": 0, "at_the_same_sites_in_the_perfect_film": 0}}, "rough_addition_to_the_shifts_beside_the_defect_if_it_were_alone,_with_no_background_or_free_carriers,_as_a_point_charge_in_the_film's_calculated_static_permittivity_eV": 0.24, "mean_seconds_for_one_hole_on_16_vCPUs,_with_the_last_two_starting_from_r²SCAN's_orbitals": {"the start in PBEsol": 344, "r²SCAN": 387, "LAK": 373, "HSE06": 3748}, "run_times": ["r²SCAN ground state, with core levels and field gradients, in VASP, 2 runs (174 atoms): 496 to 632 s each on 16 vCPUs (AMD EPYC, Intel Xeon).", "single points with a core hole in r²SCAN, then LAK, then HSE06, in VASP, 2 runs (174 atoms): 3,623 to 6,086 s each on 16 vCPUs (AMD EPYC, Intel Xeon).", "LAK ground state, with core levels and field gradients, in VASP (174 atoms): 833 s on 16 vCPUs (AMD EPYC).", "HSE06 ground state, with core levels and field gradients, in VASP (174 atoms): 3,523 s on 16 vCPUs (AMD EPYC)."]}